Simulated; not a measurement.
{"formula": "WC", "space_group": "P-6m2", "property": "sound speeds, the Debye temperature, and rough estimates of the thermal conductivity", "method": {"name": "Christoffel's equation for sound, starting from the crystal as relaxed in BLYP", "program": "dft", "run_in": "BLYP", "by_quantity": ["Debye temperature, longitudinal speed of sound, transverse speed of sound: BLYP, from the elastic constants"], "in_general": "The elastic constants, from strained cells in the ground state's own method, give the speeds and the Debye temperature. Cahill's model gives the conductivity of a glass, and Slack's formula a rough one for the crystal, with no scattering calculated and the anharmonicity guessed from Poisson's ratio. In our test on 51 measured crystals, with r²SCAN's elastic constants, Slack's was typically off by a factor of 2.6, either way. The ground state's own program gives the stresses. Our own scripts fit the elastic constants to them, and apply the published formulas."}, "structure": {"cell": {"a": 2.959, "c": 2.872}, "sites": [["W", "1a", 0, 0, 0], ["C", "1d", "1/3", "2/3", 0.5]], "relaxed_in": "BLYP", "starting_structure": "a measured one from the Crystallography Open Database"}, "values": {"longitudinal_sound_speed_of_a_polycrystal_in_km/s": 6.78, "shear_sound_speed_of_a_polycrystal_in_km/s": 4.11, "Debye_mean_of_the_sound_speeds_in_km/s": 4.53, "highest_sound_speed_in_any_direction_in_km/s": 7.63, "lowest_sound_speed_in_any_direction_in_km/s": 3.79, "acoustic_impedance_of_a_polycrystal_in_MRayl": 101.3, "Debye_temperature_from_the_elastic_constants_in_K": 608, "least_lattice_thermal_conductivity_at_300_K_by_Cahill's_model_in_W/(m_K)": 1.36, "lattice_thermal_conductivity_at_300_K_by_Slack's_formula_in_W/(m_K)": null}, "notes_on_the_results": {"notes": ["Sound, from the elastic constants by the DFT code's BLYP: in a polycrystal 6.78 km/s lengthwise and 4.11 in shear, from a bulk modulus of 350 GPa, a shear modulus of 253 GPa and a density of 14.94 g/cm³. Its acoustic impedance is 101.3 MRayl.", "The three waves' speeds in km/s are 6.53, 4.18 and 3.79 along a; 7.63, 4.18 and 4.18 along c. Over all directions they range from 3.79 to 7.63.", "Debye temperature: 608 K, from a mean speed of 4.53 km/s, which is over the single crystal's directions and weights the slowest waves most.", "Cahill's model gives 1.36 W/(m K) at 300 K for the conductivity that its lattice would have as a glass, which is roughly the least that it could have.", "In BLYP it is a metal, whose electrons carry and scatter heat, so Slack's estimate is left out."]}, "run_times": {"this_calculation": ["BLYP relaxation in a fixed cell for the elastic constants, 2 runs (2 atoms, 28×28×28 k-mesh, 1 step): 21 to 22 s each on 4 vCPUs (Intel Xeon).", "BLYP relaxation in a fixed cell for the elastic constants, 2 runs (2 atoms, 28×28×28 k-mesh, 4 steps): 28 s to 2.2 min each on 16 vCPUs (Intel Xeon).", "Together these used 46 vCPU-minutes."]}}